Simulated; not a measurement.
{"formula": "BaDy2CuO5", "space_group": "Pnma", "property": "the electronic and static permittivities, Born charges and optical vibrations at Γ", "method": {"name": "the dielectric response, starting from the crystal as relaxed in PBE+D3", "program": "our DFT code", "run_in": "PBE+D3", "as_run": ["Our DFT code calculated the response to a field and the vibrations at Γ by perturbation theory in PBE+D3, for the relaxed crystal, in its magnetic order and averaged over that order's domains."], "by_quantity": ["birefringence: PBE+D3, of the electrons alone, at long wavelengths; in size", "refractive index: PBE+D3, of the electrons alone, at long wavelengths"], "in_general": "Perturbation theory gives the electronic permittivity and, except in most magnets, the Born charges. Where it can't take the ground state's functional, another stands in. Harmonic vibrations give the ions' part. Against measurements, r²SCAN's electronic permittivity was typically 5% off (HSE06's 2%), at worst 31% high or 66% low, and the top frequency 3%. Across 120 crystals, r²SCAN's static permittivity was typically 4% off below 20, and 21% above. Our DFT code gives the electrons' response and force constants. A repeat uses VASP. Our own scripts take slopes where runs give only forces or Berry phases, impose symmetry and sum rules, find the modes, and apply Gonze and Lee's formulas.", "caveats": ["In our tests r²SCAN's ε∞ was 7% above measurement in GaAs, but 29% in Cu₂O, whose band edge has d states.", "Our PAW files hold the 4f electrons of Dy in the core, as those of a trivalent ion, so its 4f moments and levels are left out unless a method treats that shell by name."]}, "notes": ["Our DFT code calculated the response to a field and the vibrations at Γ by perturbation theory in PBE+D3, for the relaxed crystal, in its magnetic order and averaged over that order's domains."], "caution": "Some of these results are doubtful; see the notes after them.", "structure": {"cell": {"a": 12.149, "b": 5.657, "c": 7.147}, "sites": [["Ba", "4c", 0.0947, 0.25, 0.0694], ["Dy", "4c", 0.2122, 0.25, 0.6144], ["Dy", "4c", 0.4257, 0.25, 0.897], ["Cu", "4c", 0.3392, 0.25, 0.2833], ["O", "4c", 0.4008, 0.25, 0.5811], ["O", "8d", 0.0669, 0.5063, 0.6644], ["O", "8d", 0.2272, 0.0038, 0.3553]], "relaxed_in": "PBE+D3", "starting_structure": "a measured one from the Crystallography Open Database"}, "values": {"electronic_permittivity": 6.55, "static_permittivity": 20.8, "refractive_index": 2.56, "birefringence": 0.525, "lowest_optical_vibration_at_Γ_in_cm⁻¹": 61, "highest_vibration_at_Γ_without_the_longitudinal_shift_in_cm⁻¹": 591, "highest_vibration_at_Γ_with_the_longitudinal_shift_in_cm⁻¹": 592}, "notes_on_the_results": {"notes": ["Electronic permittivity ε∞, with the ions held: 7.29 along a, 7.48 along b and 4.88 along c, with a mean of 6.55. Well below the gap and above the vibrations, the mean gives a refractive index of 2.560, and the birefringence is 0.525. In PBE+D3, whose gaps are usually too narrow, the least direct gap is only 0.86 eV, so the index and the figures that follow from it may be too large. In our tests r²SCAN's ε∞ was 7% above measurement in GaAs, but 29% in Cu₂O, whose band edge has d states.", "Born charges in e, as means over directions, with their range over an element's sites: Ba +2.84, Dy +3.71 to +4.18, Cu +1.50, O −2.64 to −2.38.", "Static permittivity, with the ions free and the cell held: 20.3 along a, 21.9 along b and 20.1 along c, with a mean of 20.8. Of the 14.2 that the ions add to the mean, 1.86 comes from the vibration at 257 cm⁻¹ (kinetic energy 65% O, 22% Dy and 12% Cu), 1.65 from that at 197 cm⁻¹ (45% O, 33% Cu and 22% Dy) and 1.30 from that at 91 cm⁻¹ (77% Ba and 14% Dy). The lowest vibration that adds 0.1 or more is at 91 cm⁻¹ (65% Ba, 19% O and 10% Dy), and adds 1.27. The polar vibrations' mean frequency, weighted by what each adds and taken over inverse squares, is 156 cm⁻¹.", "Optical vibrations at Γ, without the longitudinal shift, run from 61 to 591 cm⁻¹, and number 105. The lowest one's kinetic energy is 60% Ba and 32% Dy, and the highest one's 100% O. With the field that a long polar wave brings, the highest frequency in any direction is 592 cm⁻¹."], "on_the_method": {"caveats": ["In PBE+D3, whose gaps are usually too narrow, the least direct gap is only 0.86 eV, so the index and the figures that follow from it may be too large."]}}, "run_times": {"this_calculation": ["Our DFT code, PBE+D3 DFPT Γ-point phonons, permittivity and Born charges with their ground state (72 atoms, 32 k-points, 144-point k-mesh for the field's response in a reduced basis, spin-polarised): 9.9 h on 32 vCPUs (AMD EPYC)."]}}